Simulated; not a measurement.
{"formula": "Cs2Zr(AsO4)2", "space_group": "P-3", "property": "spin–orbit splittings at the band edges", "method": {"name": "r²SCAN with spin–orbit coupling", "program": "dft", "known_error": "In our tests on 11 semiconductors with no atom heavier than tellurium, r²SCAN's split-off energies were typically 5% under the measured ones (in Carrier and Wei, arXiv:cond-mat/0403409), while its gaps are usually too narrow, and its spin splittings have had only one test against measurement (Sakano et al., arXiv:1205.3005)."}, "notes": ["The bands, and so the gap, were made self-consistent with spin–orbit coupling, with no atom moved.", "The crystal has an inversion, which with time reversal keeps every level twofold, so no band's spins are split.", "The remaining notes are on the crystal's structure and ground state.", "The gap in r²SCAN is typically 20 to 30% too narrow, by our tests."], "structure": {"cell": {"a": 5.496, "c": 9.89}, "sites": [["Cs", "2d", "1/3", "2/3", 0.3512], ["Zr", "1a", 0, 0, 0], ["As", "2d", "1/3", "2/3", 0.8222], ["O", "2d", "1/3", "2/3", 0.654], ["O", "6g", 0.0886, 0.3449, 0.8784]], "relaxed_in": "r²SCAN", "starting_structure": "a guess, made by putting other elements into another crystal's structure, and relaxing or resizing it with learned potentials"}, "values": {"r²SCAN_gap_without_the_coupling_eV": 4.99, "r²SCAN_gap_with_the_coupling_eV": 4.99, "valence_top_at": "Γ", "conduction_bottom_at": "Γ", "valence_spin_splitting_meV": 0, "valence_spin_splitting_coefficient_α_eV_Å": 0, "conduction_spin_splitting_meV": 0, "conduction_spin_splitting_coefficient_α_eV_Å": 0}, "ground_state": {"method": "r²SCAN", "program": "dft", "energy_above_hull_meV_per_atom": 0, "magnetic_order": "none"}, "notes_on_the_results": {"notes": ["Without the coupling, neither edge is a threefold level that lies clear of the other bands, so no split-off energy is given."]}, "run_times": {"this_property": ["r²SCAN+SOC single point with band energies (13 atoms, 48 k-points, with a search for the band edges over many further k-points): 12 s on 16 vCPUs (Intel Xeon)."]}}